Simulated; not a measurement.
{"formula": "CsAg5Te3", "space_group": "P4_2/mnm", "property": "point defect", "of": {"defect": "Sr on Ag's site", "site": ["Ag", "4g", 0.1802, 0.8198, 0]}, "method": {"name": "r²SCAN+rVV10 supercell at one k-point, searched from several starting structures in PBEsol, corrected for its size, and set against HSE06's band edges", "program": "VASP 6.6.1, with our DFT code for the band edges and the permittivity, and pydefect 0.10.1 for the correction"}, "notes": ["Only the nearest neighbours are listed, so longer bonds may be left out.", "The remaining notes are on the crystal's structure and ground state.", "The ground state's band edges weren't searched for again with spin–orbit coupling, so its gap with that may be too wide. The ground state's two gaps alone don't show whether spin–orbit coupling has inverted the bands.", "r²SCAN+rVV10 puts Cu's and Ag's filled d levels too high, so such a compound's gap is typically 0.6 to 1.1 eV too narrow, and can close."], "caution": "Some of these results are doubtful; see the notes after them.", "values": {"host_band_gap_eV": 0.52, "stable_charges": [1, 0], "transition_levels": [{"charges": "+1/0", "above_valence_band_eV": 0.51, "below_conduction_band_eV": 0.01, "kind": "shallow donor"}], "formation_energy_with_fermi_level_at_valence_band_top_eV": {"+1": 1.13, "0": 1.64}, "formation_energy_with_fermi_level_in_mid_gap_eV": 1.39, "growth_for_these_energies": {"favours_the_defect": "most", "chemical_potentials_from_elements_at_0_K_eV": {"Sr": -3.8, "Ag": 0.0}, "in_equilibrium_with": ["elemental Ag", "solid CsAg₃Te₂ from the Materials Project", "solid SrTe from the Materials Project"]}}, "structure": {"cell": {"a": 14.619, "c": 4.547}, "sites": [["Cs", "4f", 0.1114, 0.1114, 0], ["Ag", "4g", 0.1802, 0.8198, 0], ["Ag", "8i", 0.0143, 0.3977, 0], ["Ag", "8i", 0.211, 0.415, 0], ["Te", "4f", 0.3998, 0.3998, 0], ["Te", "8i", 0.1765, 0.6146, 0]], "relaxed_in": "r²SCAN+rVV10", "starting_structure": "a measured one from the Crystallography Open Database"}, "ground_state": {"method": "r²SCAN+rVV10", "program": "our DFT code", "energy_above_hull_meV_per_atom": 0, "magnetic_order": "none"}, "notes_on_the_results": {"notes": ["Charges from +1 to −1 were calculated, in a supercell of 108 atoms whose images lie 13.6 Å apart. There, at one mean-value k-point, away from Γ, VASP relaxed ten defect structures with PBEsol, and then, with r²SCAN+rVV10, the best at each charge that the defect held. A relaxation stops, often at its first step in the second functional, once it is predicted to gain under 4 meV more in the first or 8 meV in the second, and that gain is counted. One that runs out of steps may have up to 50 meV left. The size correction (after Kumagai and Oba) uses a static permittivity taken as 15.7 to 19.2 by axis. In our DFT code's perturbation theory with r²SCAN a polar vibration is too near zero in frequency to fix the permittivity, and that vibration is taken as real and very soft. That functional gives this crystal a direct gap of only 0.20 eV, so the permittivity is a rough one, from a coarse k-mesh that avoids the points of high symmetry. Of three sites it is on the one that is lowest at a charge of +1, by 0.07 and 0.31 eV in PBEsol. Its other charges were started only there, and on another site its levels may differ.", "Aligned by the mean electrostatic potential, HSE06's valence-band top lies 0.28 eV below r²SCAN+rVV10's, and its conduction-band bottom 0.10 eV above r²SCAN+rVV10's, whose gap is 0.15 eV with the supercell's settings. These values leave out spin–orbit coupling, which narrows the ground state's gap by 0.09 eV. Unless it is said below, a deep level stays put while those edges move, so its depth changes by that edge's shift.", "The level (+1/0) is shallow: no deeper state of its electron was found by a search that began in PBEsol, and a hydrogen-like model with a calculated band mass of 0.24 free-electron masses binds it by roughly 0.011 eV.", "At a charge of +1, it has 4 Te at 3.08 to 3.13 Å and 4 Ag at 3.45 Å, where Ag had 4 Te at 2.81 to 3.00 Å and 4 Ag at 3.10 Å, and lies 0.3 Å off the site.", "At a charge of −1 the extra electrons spread widely from each of the search's usual starting structures that settled in PBEsol, whose conduction band lies too low. So three distorted starting structures were relaxed again at a k-point where that band lies 0.33 eV higher. None gave a settled structure with those electrons localised in the gap. A DX centre isn't ruled out."], "on_the_method": {"known_error": "Twenty donors' levels were 0.15 eV from measured ones on average, but the seven deeper than 0.1 eV were 0.4 off and the worst 1.4; formation energies were 0.5 eV off for Schottky and Frenkel pairs, nearly all in halides, and a like calculation of neutral oxygen vacancies was 0.8 eV off."}}, "run_times": {"this_property": ["Our DFT code, r²SCAN single point (36 atoms, 12 k-points): 41 s on 4 vCPUs (AMD EPYC).", "Our DFT code, r²SCAN single point (36 atoms, 40 k-points): 25 s on 16 vCPUs (AMD EPYC).", "Our DFT code, r²SCAN single point with band energies, 2 runs (36 atoms, 32 k-points): 27 s (bands at 3 k-points) and 40 s (bands at 33 k-points) on 16 vCPUs.", "Our DFT code, HSE06 single point, 2 runs (36 atoms, 6 k-points): 3.0 to 3.5 min each on 32 vCPUs (Intel Xeon).", "Our DFT code, HSE06 single point with band energies (36 atoms, 6 k-points, bands at 3 k-points): 6.0 min on 32 vCPUs (Intel Xeon).", "Our DFT code, r²SCAN single point with band energies (36 atoms, 20 k-points, bands at 4 k-points): 49 s on 16 vCPUs (Intel Xeon).", "Our DFT code, r²SCAN DFPT permittivity and Born charges with their ground state (36 atoms, 12 k-points): 21 min on 16 vCPUs (AMD EPYC).", "Our DFT code, r²SCAN DFPT Γ-point phonons with their ground state (36 atoms, 12 k-points): 8.6 h on 16 vCPUs (Intel Xeon).", "pydefect, finite-size charge corrections, 9 runs: 2 to 3 s each on 4 vCPUs, summing to 21 s.", "Its runs, timed or not, include those on the perfect crystal, and any on an element, but not those behind its hull of competing phases."]}}